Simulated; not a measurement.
{"formula": "La0.5Lu1.5O3", "space_group": "Ia-3", "property": "random alloy", "of": {"alloy": "(La1-xLux)2O3", "x": 0.75}, "method": {"name": "r²SCAN on a special quasirandom cell of 120 atoms, at 0 K and without the entropy of mixing; the gap is HSE06's without spin–orbit coupling, self-consistent on one k-point, plus what a dense mesh adds in the end members, and with degenerate band edges averaged", "program": "The DFT code, and icet 4.0 for the arrangement"}, "notes": ["The distances are means over each shared site's 6 nearest atoms.", "La is spread evenly over 2 kinds of site, though real atoms may prefer one.", "Our list of phases has no other structure of this formula, so none was compared."], "caution": "Some of these results are doubtful; see the notes after them.", "values": {"band_gap_eV": 5.08, "band_gap_with_spin_orbit_eV": 4.92, "gap_type": null, "bowing_at_this_x_eV": null, "end_members_gaps_in_this_structure_eV": {"La2O3": 4.92, "Lu2O3": 5.36}, "mixing_energy_meV_per_atom": 34.4, "interaction_parameter_eV_per_shared_site": 0.458, "formation_energy_eV_per_atom": -3.781, "density_g_per_cm3": 8.45, "volume_Å3_per_atom": 14.92, "volume_above_vegards_law_percent": -0.1, "mean_nearest_neighbour_distances_Å": {"La–O": 2.4, "Lu–O": 2.25}}, "structure": {"cell": {"a": 10.609}, "sites": [[{"La": 0.25, "Lu": 0.75}, "8a", 0, 0, 0], [{"La": 0.25, "Lu": 0.75}, "24d", 0.2813, 0, 0.25], ["O", "48e", 0.0988, 0.1412, 0.6294]], "relaxed_in": "r²SCAN", "starting_structure": "one between the relaxed La2O3 and Lu2O3, both begun in the structure of La2O3, which is a calculated one from the Materials Project"}, "ground_state": {"method": "r²SCAN", "program": "dft", "energy_above_hull_meV_per_atom": 41}, "notes_on_the_results": {"notes": ["The valence top has only 49% of its weight at Γ, unlike an end member's, so the gap counts as neither direct nor indirect. It may be narrower in a larger cell.", "The gap with spin–orbit coupling is HSE06's, less the 0.16 eV that the coupling takes from r²SCAN's gap in this cell.", "The bowing has no value, since a band edge is unlike the end members'. Taken as they stand, the gaps would give 1.11 eV.", "That figure is of the gap at Γ, which is 5.09 eV in La2O3 and 5.36 in Lu2O3.", "Among measured and predicted phases the hull is of Lu2O3 (Ia-3) and LaLuO3 (Pnma), and lies 7 meV per atom below the end members in this structure, from which the mixing energy is taken.", "The structure is the supercell's average, in La2O3's symmetry, and the atoms lie up to 0.32 Å from its sites. A learned potential took the relaxation's first steps, and DFT finished it.", "The formation energy is relative to hcp Lu (ferromagnetic in r²SCAN, unlike the real metal; the moments lower it by about 25 meV per atom), double hcp La and O₂ molecules."], "on_the_method": {"known_error": "In our tests on crystals other than halides to which it gave 4 to 6 eV, HSE06 missed 14 measured band gaps by 0.4 eV on average, nearly always too narrow, and 28 edges of absorption by as much, either way."}}, "run_times": {"this_property": ["The learned potential PET-MAD, first guess at the structure, which DFT may not use, 2 runs (40 atoms): 15 to 16 s each on 4 vCPUs (AMD EPYC).", "r²SCAN single point, 3 runs (40 atoms): from 11 s (4×4×4 k-mesh) to 14 s (5×5×5 k-mesh) on 16 vCPUs (AMD EPYC), summing to 37 s.", "r²SCAN single point, 3 runs (40 atoms): from 30 s (24 k-points) to 32 s (3×3×3 k-mesh, spin-polarised) on 4 vCPUs (AMD EPYC), summing to 92 s.", "r²SCAN relaxation, 3 runs: from 11 s (40 atoms, 3×3×3 k-mesh, 5 steps) to 2.7 min (120 atoms, 2×2×2 k-mesh, 5 steps) on 16 vCPUs (AMD EPYC), summing to 3.1 min.", "r²SCAN single point with band energies, 5 runs: from 12 s (40 atoms, 3×3×3 k-mesh, bands at 19 k-points) to 30 s (120 atoms, 1 k-point, bands at 2 k-points) on 16 vCPUs (AMD EPYC), summing to 94 s.", "r²SCAN single point with band energies, 3 runs (40 atoms, bands at 2 k-points): from 16 s (3×3×3 k-mesh) to 16 s (3 k-points) on 4 vCPUs (AMD EPYC), summing to 48 s.", "The learned potential PET-MAD, relaxations of the shaken end members, with the choice of their supercell (120 atoms): 77 s on 4 vCPUs (AMD EPYC).", "HSE06 single point with band energies, 3 runs (40 atoms, bands at 2 k-points): from 30 s (2×2×2 k-mesh) to 1.9 min (3 k-points) on 16 vCPUs (AMD EPYC), summing to 4.0 min.", "HSE06 single point with band energies (40 atoms, 3×3×3 k-mesh, bands at 2 k-points): 65 s on 32 vCPUs (AMD EPYC).", "icet and the learned potential PET-MAD, search for a special quasirandom structure, and its relaxation to start DFT from (120 atoms): 2.1 min on 4 vCPUs (AMD EPYC).", "r²SCAN+SOC single point with band energies, 3 runs: from 21 s (40 atoms, 3 k-points, bands at 2 k-points) to 2.4 min (120 atoms, 1 k-point, bands at 1 k-point) on 16 vCPUs (AMD EPYC), summing to 3.1 min.", "HSE06 single point with unfolded bands (120 atoms, 1 k-point, bands at 2 k-points): 27 min on 32 vCPUs (AMD EPYC).", "Together these used 19 vCPU-hours.", "Its runs, timed or not, include those on its pure end members."]}}